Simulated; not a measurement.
{"formula": "Ni3Pd2Pt6", "space_group": "P-1", "property": "plasma frequency and Fermi velocity", "method": {"name": "r²SCAN", "program": "The DFT code and BoltzTraP2 26.3.1", "known_error": "In our tests on 28 metals, its plasma frequencies missed the measured ones by 13% in the median and were mostly too high, most of all in the magnets Fe and FeSn, at 1.7 and 2.6 times the measured."}, "notes": ["The sums over the Fermi surface are at 300 K, without spin–orbit coupling. The plasma frequency is Drude's, unscreened. All electrons are taken to have one mean free path λ, which isn't calculated. Correlations that make electrons heavier are left out.", "These are the figures of the magnetic order that is given, and can change much with that order.", "The remaining notes are on the crystal's structure and ground state.", "r²SCAN can give a metal moments that are too large, or that the real one lacks, and can choose the wrong order."], "caution": "Some of these results are doubtful; see the notes after them.", "structure": {"cell": {"a": 4.69, "b": 6.063, "c": 6.113, "alpha": 107.61, "beta": 104.94, "gamma": 96.72}, "sites": [["Ni", "1a", 0, 0, 0], ["Ni", "2i", 0.3614, 0.2757, 0.4536], ["Pd", "2i", 0.4653, 0.0838, 0.8142], ["Pt", "2i", 0.0904, 0.8209, 0.3675], ["Pt", "2i", 0.1817, 0.6398, 0.7253], ["Pt", "2i", 0.2734, 0.4503, 0.0952]], "relaxed_in": "r²SCAN", "starting_structure": "a calculated one from the Alexandria database"}, "values": {"plasma_frequency_eV": 4.17, "rms_fermi_velocity_1e5_m_per_s": 3.33, "resistivity_times_mean_free_path_1e-16_ohm_m2": 11.7, "lowest_plasma_frequency_eV": 3.59, "highest_plasma_frequency_eV": 4.64, "resistivity_times_mean_free_path_along_best_axis_1e-16_ohm_m2": 10.4, "resistivity_times_mean_free_path_along_worst_axis_1e-16_ohm_m2": 14.0, "spin_polarisation_of_current_percent": 30}, "ground_state": {"method": "r²SCAN", "program": "dft", "energy_above_hull_meV_per_atom": 64, "magnetic_order": "ferromagnetic"}, "notes_on_the_results": {"notes": ["The plasma frequency is 4.64 eV at 15° from [101], 4.22 at 13° from [110] and 3.59 at 17° from [1−1−1], with a root mean square of 4.17.", "The resistivity times λ is 10.4 × 10⁻¹⁶ Ω m² at 10° from [101], 11.3 at 18° from [110] and 14.0 at 22° from [1−10], with a harmonic mean of 11.7.", "The mean plasma frequency is 3.36 eV for the majority spin and 2.47 eV for the minority spin, which add in squares. In these sums the two spins have 0.19 and 0.67 states per eV and atom, with root-mean-square velocities of 5.72 and 2.23 × 10⁵ m/s. With one relaxation time, the current's spin polarisation is 30%, in favour of the majority spin.", "A check of the slopes at some points suggests that the interpolation makes the plasma frequency about 3% too low."]}, "run_times": {"this_property": ["r²SCAN single point with band energies, 70 runs (11 atoms, 616 k-points, spin-polarised): from 61 s (bands at 370 k-points) to 6.6 min (bands at 325 k-points) on 16 vCPUs, summing to 2.9 h.", "BoltzTraP2, band interpolation and Boltzmann transport, 3 runs (11 atoms): from 13 s (19 bands, 246 irreducible k-points) to 34 s (20 bands, 1,951 irreducible k-points) on 4 vCPUs (AMD EPYC), summing to 62 s.", "BoltzTraP2, band interpolation and Boltzmann transport, 2 runs (11 atoms, 20 bands): 97 s (5,548 irreducible k-points) and 15 min (16,122 irreducible k-points) on 32 vCPUs (AMD EPYC).", "Together these used 56 vCPU-hours."]}}